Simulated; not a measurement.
{"formula": "Cs4SrCd3F12", "space_group": "Im-3m", "property": "band gap", "method": {"name": "HSE06, without phonons or spin–orbit coupling, but for the values that name the coupling", "program": "dft"}, "notes": ["Whether the gap is direct is left open, since the calculated cell is nearly 4 copies of a smaller one, whose bands it folds together."], "values": {"band_gap_eV": 6.03, "gap_type": null, "least_direct_gap_eV": null, "band_gap_with_spin_orbit_eV": 6.03}, "structure": {"cell": {"a": 9.093}, "sites": [["Cs", "8c", 0.25, 0.25, 0.25], ["Sr", "2a", 0, 0, 0], ["Cd", "6b", 0, 0.5, 0.5], ["F", "12d", 0.25, 0, 0.5], ["F", "12e", 0.2596, 0, 0]], "relaxed_in": "r²SCAN", "starting_structure": "a calculated one from the Alexandria database"}, "ground_state": {"method": "r²SCAN", "program": "dft", "energy_above_hull_meV_per_atom": 11, "band_gap_eV": 4.78, "magnetic_order": "none"}, "notes_on_the_results": {"notes": ["Spin–orbit coupling doesn't change the gap in r²SCAN on this structure, and so is taken not to change HSE06's."], "on_the_method": {"known_error": "In our tests on 19 halides to which it gave over 6 eV, HSE06 was 2 eV narrower than the measured gap on average."}}, "run_times": {"this_property": ["HSE06 single point with band energies (20 atoms, 3×3×3 k-mesh, bands at 2 k-points): 15 s on 16 vCPUs (AMD EPYC).", "r²SCAN+SOC single point with band energies (20 atoms, 3×3×3 k-mesh, with a search for the band edges over many further k-points): 12 s on 16 vCPUs (Intel Xeon).", "Together these used 7.2 vCPU-minutes.", "Of these, the runs added for a study of the band edges with spin–orbit coupling (methods run: r²SCAN+SOC) used 3.2 vCPU-minutes.", "A calculation may also rest on runs that weren't added for it."]}}